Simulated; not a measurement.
{"formula": "Ca2FePt3Si4", "space_group": "P-4m2", "property": "relaxed structure and formation energy", "method": {"name": "r²SCAN", "program": "dft", "known_error": "On magnetic metals in our tests, it missed measured formation enthalpies by 0.08 eV per atom and volumes by 2% on average. Its competing phases and elements may have used any of our builds. Put on one zero, their energies agreed within 0.13 meV per atom in nine of ten, but about one magnetic run in fifty ended in another state."}, "notes": ["A learned potential took the relaxation's first steps, and DFT finished it. No distortion of lower symmetry was looked for, except any that an order of spins or orbitals brings, so the crystal may be unstable against one.", "The values with spin–orbit coupling rest on a further run, with no atom moved and the spins started along c. All the others leave it out.", "The hull is built from a list of measured and predicted phases of these elements, in the same method. Most of those were relaxed by a learned potential and then loosely by DFT, which in a few left the potential's cell as it was.", "In our tests the cohesive energies of 22 transition metals missed by 0.4 eV per atom on average, and a compound carries its elements' errors in proportion.", "The states at the Fermi level are averaged over about 0.1 eV.", "A label such as Pt1 counts that element's sites, in the structure's order.", "Our list of phases has no other structure of this formula, so none was compared.", "r²SCAN puts the magnetic metals Cr, Fe and Co too low in energy beside many of their compounds, so one that has been made can seem unstable, most of all where that element is among its competing phases. In our tests, the formation energies of CoSb, Co₂P, Zr₂Co, HfCo₂, FeGe, FeSi and Cr₃Si lay about 0.1 to 0.2 eV per atom above measured ones, but those of Pt's alloys with Cr or Fe (CrPt₃, FePt, FePt₃ and Fe₃Pt) lay about as far below.", "r²SCAN can give a metal moments that are too large, or that the real one lacks, and can choose the wrong order."], "structure": {"cell": {"a": 4.126, "c": 10.039}, "sites": [["Ca", "2g", 0, 0.5, 0.2493], ["Fe", "1a", 0, 0, 0], ["Pt", "1b", 0.5, 0.5, 0], ["Pt", "2g", 0, 0.5, 0.6274], ["Si", "1c", 0.5, 0.5, 0.5], ["Si", "1d", 0, 0, 0.5], ["Si", "2g", 0, 0.5, 0.8722]], "relaxed_in": "r²SCAN", "before_relaxation": {"source": "a calculated one from the Alexandria database", "space_group": "P-4m2", "cell": {"a": 4.099, "c": 10.15}, "sites": [["Ca", "2g", 0, 0.5, 0.247], ["Fe", "1a", 0, 0, 0], ["Pt", "1b", 0.5, 0.5, 0], ["Pt", "2g", 0, 0.5, 0.6314], ["Si", "1c", 0.5, 0.5, 0.5], ["Si", "1d", 0, 0, 0.5], ["Si", "2g", 0, 0.5, 0.8759]]}}, "values": {"formation_energy_eV_per_atom": -0.864, "energy_above_hull_meV_per_atom": 19, "cohesive_energy_eV_per_atom": 5.32, "band_gap_eV": 0.0, "states_at_fermi_level_per_eV_per_atom": 0.37, "unenhanced_sommerfeld_coefficient_mJ_per_K2_per_mol_of_atoms": 0.87, "density_g_per_cm3": 8.1, "volume_Å3_per_atom": 17.09, "magnetic_order": "antiferromagnetic", "kind_of_order_is_decided_in_this_method": true, "net_moment_μB_per_formula_unit": 0.0, "formation_energy_with_spin_orbit_eV_per_atom": -0.858, "band_gap_with_spin_orbit_eV": 0.0, "states_at_fermi_level_with_spin_orbit_per_eV_per_atom": 0.38, "dimensions_of_bonding": 3, "is_polar": false, "nearest_neighbours_Å": {"Fe–Si": 2.43, "Pt–Si": 2.43, "Ca–Si": 3.16}, "neighbours": {"Ca": "8 Si (4 at 3.16 and 4 at 3.25 Å), 6 Pt (4 at 3.17 and 2 at 3.24 Å) and 2 Fe at 3.24 Å [1 more Si at 3.79 Å]", "Fe": "4 Si at 2.43 Å, 4 Pt at 2.92 Å and 4 Ca at 3.24 Å", "Pt1": "4 Si at 2.43 Å, 4 Fe at 2.92 Å and 4 Ca at 3.24 Å", "Pt2": "5 Si (4 at 2.43 and 1 at 2.46 Å) and 4 Ca at 3.17 Å", "Si1 and Si2": "4 Pt at 2.43 Å, 4 Si at 2.92 Å and 4 Ca at 3.25 Å", "Si3": "2 Fe at 2.43 Å, 3 Pt (2 at 2.43 and 1 at 2.46 Å) and 4 Ca at 3.16 Å [1 more Ca at 3.79 Å]"}, "shortest_distances_of_other_pairs_Å": {"Pt–Pt": 3.88}, "lowest_mixture_of_other_formulas": [{"formula": "CaPt2Si2", "space_group": "P4/nmm", "share_of_atoms": 0.5, "formation_energy_eV_per_atom": -1.013, "structure_is_by_analogy": true}, {"formula": "CaPtSi", "space_group": "P2_13", "share_of_atoms": 0.3, "formation_energy_eV_per_atom": -1.071, "structure_is_from": "the Materials Project"}, {"formula": "FeSi", "space_group": "P2_13", "share_of_atoms": 0.2, "formation_energy_eV_per_atom": -0.276, "structure_is_from": "the Materials Project"}], "energy_above_that_mixture_meV_per_atom": 19}, "notes_on_the_results": {"notes": ["The formation energy is relative to fcc Ca, ferromagnetic bcc Fe, fcc Pt and diamond Si."]}, "run_times": {"relaxation_and_ground_state": ["The learned potential PET-OMat, first guess at the structure, which DFT may not use (10 atoms): 6 s on 4 vCPUs (AMD EPYC).", "r²SCAN single point, 4 runs (10 atoms): from 14 s (256 k-points, light settings) to 39 s (324 k-points, spin-polarised, light settings) on 4 vCPUs (AMD EPYC), summing to 1.7 min.", "r²SCAN single point, 9 runs (spin-polarised): from 16 s (20 atoms, 128 k-points, light settings) to 79 s (40 atoms, 144 k-points) on 16 vCPUs (AMD EPYC), summing to 4.8 min.", "r²SCAN relaxation, 3 runs (spin-polarised): from 27 s (10 atoms, 256 k-points, 6 steps) to 91 s (40 atoms, 81 k-points, 5 steps) on 16 vCPUs (AMD EPYC), summing to 2.5 min.", "r²SCAN single point with band energies (20 atoms, 288 k-points, bands at 88 k-points, spin-polarised): 46 s on 16 vCPUs (AMD EPYC).", "r²SCAN single point with density of states (20 atoms, 75 k-points, 600-point k-mesh for the density of states, spin-polarised): 39 s on 16 vCPUs (AMD EPYC).", "r²SCAN+SOC single point with density of states (20 atoms, 75 k-points, 600-point k-mesh for the density of states): 74 s on 16 vCPUs (AMD EPYC).", "Together these used 2.8 vCPU-hours."]}}